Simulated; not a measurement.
{"formula": "LiCl·H2O", "space_group": "Cmcm", "property": "point defect", "of": {"defect": "N on O's site"}, "method": {"name": "HSE06 supercell at one k-point, with the atoms held where r²SCAN left them after a search in PBEsol, and corrected for its size", "program": "VASP 6.6.1, with our DFT code for the band gap and the permittivities, and pydefect 0.10.1 for the correction"}, "notes": ["Charges from +3 to −1 were calculated, in a supercell of 80 atoms whose images lie 10.7 Å apart. There, at one mean-value k-point, away from Γ, VASP relaxed 17 defect structures with PBEsol, and then, with r²SCAN, the best at each charge that the defect held. A relaxation stops, often at its first step in the second functional, once it is predicted to gain under 4 meV more in the first or 8 meV in the second, and that gain is counted. One that runs out of steps may have up to 50 meV left. The size correction (after Kumagai and Oba) uses a static permittivity of 8.6 to 9.5 by axis.", "Only the nearest neighbours are listed, so longer bonds may be left out.", "The remaining notes are on the crystal's structure and ground state.", "The gap in r²SCAN is typically 20 to 30% too narrow, by our tests."], "caution": "Some of these results are doubtful; see the notes after them.", "values": {"host_band_gap_eV": 6.94, "stable_charges": [3, 1, 0, -1], "transition_levels": [{"charges": "+3/+1", "above_valence_band_eV": 0.35, "below_conduction_band_eV": 6.59}, {"charges": "+1/0", "above_valence_band_eV": 2.46, "below_conduction_band_eV": 4.48}, {"charges": "0/-1", "above_valence_band_eV": 3.23, "below_conduction_band_eV": 3.71}]}, "structure": {"cell": {"a": 7.592, "b": 7.681, "c": 7.591}, "sites": [["Li", "4a", 0, 0, 0], ["Li", "4c", 0, 0.3197, 0.25], ["O", "8f", 0, 0.2652, 0.507], ["H", "16h", 0.1004, 0.3147, 0.5705], ["Cl", "8g", 0.2389, 0.0248, 0.25]], "relaxed_in": "r²SCAN", "starting_structure": "a measured one from the Crystallography Open Database"}, "ground_state": {"method": "r²SCAN", "program": "our DFT code", "energy_above_hull_meV_per_atom": 0, "magnetic_order": "none"}, "notes_on_the_results": {"notes": ["VASP then ran HSE06 on five of the defect's structures and on the perfect cell, with the atoms held. Those are the states that were stable in r²SCAN or might become so, and the hybrid hasn't tested any other charge. The valence-band top is the perfect cell's highest level, moved by r²SCAN's step from its k-point to the true top, and the gap of 6.9 eV is HSE06's by our DFT code.", "As the Fermi level rises through the gap, the defect's charge goes from +3 to +1, then 0, then −1. (+3/+1) lies 0.35 eV above the valence-band top and 6.59 eV below the conduction-band bottom. It takes more than one electron at once (negative U), and there the charge +2 lies 0.21 eV higher. (+1/0) lies 2.46 eV above the valence-band top and 4.48 eV below the conduction-band bottom. (0/−1) lies 3.23 eV above the valence-band top and 3.71 eV below the conduction-band bottom.", "Counting from the valence-band top, the study from r²SCAN's energies, in the same gap, has (+3/+1) at 0.22 eV; (+1/0) at 2.20 eV; (0/−1) at 3.33 eV.", "At a charge of −1, it has 2 H at 1.02 Å, where O had 2 H at 0.98 Å. At a charge of 0, with one unpaired electron and 88% of the atoms' spin on one N, it has 2 H at 1.03 Å, where O had 2 H at 0.98 Å. At a charge of +1, it has 2 H at 1.03 Å, where O had 2 H at 0.98 Å, and lies 0.7 Å off the site, and one H atom has moved 1.0 Å off its site. At a charge of +3, it has 2 H at 1.03 Å, where O had 2 H at 0.98 Å, and lies 1.6 Å off the site, and one Cl atom has moved 2.5 Å towards the defect's site, and two Cl have formed a bond of 2.08 Å.", "At a charge of +1, HSE06 leaves a force of 0.7 eV/Å, net of any in the perfect cell, on an atom, so that state might gain up to some tenths of an eV by relaxing.", "In the study in r²SCAN, the last hole at a charge of +3 is bound hardly more deeply, if at all, than one that traps itself in the perfect crystal, which gains 1.30 eV with its self-interaction avoided. So it may belong or pass to the host, and that charge may not be stable. HSE06 often makes so wide a gap too narrow, by a few tenths of an eV or, in the widest, by over 2 eV, so levels may lie further from one edge or both than is given, and one just inside the true gap may be missed."], "on_the_method": {"known_error": "Only two deep acceptors' levels were checked, which were 0.06 and 0.13 eV deeper than measured."}}, "run_times": {"this_property": ["Our DFT code, r²SCAN single point (20 atoms, 36 k-points): 7 s on 4 vCPUs (AMD EPYC).", "Our DFT code, HSE06 single point with band energies (20 atoms, 32 k-points, bands at 1 k-point): 22 s on 16 vCPUs (AMD EPYC).", "Our DFT code, r²SCAN single point with band energies (20 atoms, 108 k-points, bands at 4 k-points): 10 s on 4 vCPUs (AMD EPYC).", "Our DFT code, r²SCAN DFPT Γ-point phonons, permittivity and Born charges with their ground state (20 atoms, 36 k-points, further k-points of its own for the field's response): 22 s on 16 vCPUs (AMD EPYC).", "pydefect, finite-size charge corrections, 22 runs: 2 to 3 s each on 4 vCPUs, summing to 54 s.", "Its runs, timed or not, include those on the perfect crystal, and the semilocal search for the defect's structures."]}}